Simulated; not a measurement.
{"material": "amorphous SiO₂/largely crystalline HfO₂ with an oxide layer of Th", "family": "dipole layers between amorphous silica and largely crystalline hafnia", "design": {"dopant": "Th", "codopant": null, "share": 50}, "added_cations_1e14_per_cm2": {"Th": 7.26}, "method": "Learned potentials made this structure. NEP89 quenched the two films, and PET-MAD relaxed them, and then, with every mass set to 25 u, melted the middle of the stack at 5000 K, held it at 3200 K for 4.5 ps, cooled it to 1400 K in 9 ps and then to 100 K, and relaxed it. r²SCAN at 500 eV (PAW, Γ point, dipole correction) then relaxed it for up to 12 steps, towards 0.12 eV/Å. Atoms tagged 0 stayed where the potentials put them, and those tagged 2 moved as one body. The undoped stacks' and crystalline oxides' values were calculated beforehand in the DFT code, with the same PAW files. A threshold shift is the vacuum step of a blank, which is the same stack with a layer of HfO₂, less this stack's.", "check_against_measurements": "This method missed its check: for six elements, differences between mean shifts were 0.32 V off, where 0.25 was allowed and predicting no change gives 0.44. That supports a large change's direction, and not its size. The other quantities are unchecked. No measured shift was compared for Th.", "limits": "There is no silicon channel, gate metal or fixed charge, and the layer was put at the interface by hand. The potentials have no explicit long-range electrostatics. PET-MAD's energies favour large dipoles more than r²SCAN's do, so it probably exaggerates differences between layers. The slab's free faces can set its gap. The melt's height is fixed by an assumed volume for each oxide, which the added thickness mostly repeats.", "note": "This is one small glass. Its step scatters from glass to glass by 0.6 to 1.2 V, depending on the layer, so only the mean of many is a prediction. A state's shares are as the DFT code divides it among the atoms, and another division would give other shares.", "zero_of_the_shifts": "The blank only adds HfO₂ to HfO₂, which should shift nothing, yet its vacuum step lies 0.26 ± 0.05 V from that of the stack with no layer, for an unknown cause. So the zero of these shifts is unsure by about that much, and those from the blank were mostly more negative than the measured ones.", "threshold_shift_of_all_cells_V": {"mean": -0.469, "standard_error": 0.066, "cells": 127, "mean_from_the_stack_with_no_layer": -0.197}, "r2SCAN": {"vacuum_step_hafnia_less_silica_eV": -1.611, "slab_gap_eV": 4.443, "highest_filled_state_shares": {"O": 0.94, "Si": 0.02, "Hf": 0.0, "Th": 0.04}, "lowest_empty_state_shares": {"O": 0.39, "Si": 0.0, "Hf": 0.61, "Th": 0.0}, "threshold_shift_V": -0.774, "largest_force_left_eV_per_angstrom": 0.156, "dopants": {"Th": {"effective_coordination_number": 5.35, "oxygen_bond_angstrom": 2.317, "share_of_its_oxygens_on_Si": 0.5, "share_of_its_oxygens_on_Hf": 0.44}}, "Si_O_Si_bridges": 40, "oxygens_on_one_Si": 16, "O_O_bonds": 0}, "structure_from_the_learned_potentials": {"cell_angstrom": [10.5, 10.5, 30.0], "elements": "O Si Si Si O O O Si O O O Si Si O Si O Si Si Si O Si O O Si O O O Si Si O O O O O Si O O Si O O Si O O O O Si O O Si O O O O Si O Si O O O Si Si O O Si O O O O O O O O Hf O O Hf O O O O Hf O O Hf Hf O Hf O O O Hf O Hf O O O O O Hf O Hf O O O Hf O O Hf O O Hf Hf O O Hf O O O O Hf Hf O O O O Hf O Hf O O Hf O O O Hf O O O Hf O Hf O O Hf O O O O O Th Th Th O O O O Th O Th O Th O Th O O Th O O", "tags": "111000111110010001101110010110011100010110000011001010110000011100100001212122111212211222111112212121112212111121222211221111222212112222221121111111111111111111111111", "positions_angstrom": [[2.19, 4.482, 12.183], [3.316, 3.547, 11.549], [6.366, 7.405, 9.385], [1.159, 3.825, 6.204], [6.919, 7.622, 6.22], [6.469, 1.469, 6.442], [0.066, 4.105, 10.124], [9.858, 3.203, 11.306], [1.138, 9.598, 15.71], [9.281, 6.917, 11.534], [4.066, 10.284, 11.418], [8.874, 3.632, 6.53], [10.361, 4.846, 8.705], [7.432, 1.553, 15.603], [3.841, 4.795, 6.008], [1.033, 4.197, 7.791], [7.846, 0.888, 7.119], [8.177, 1.128, 10.23], [3.98, 9.108, 10.266], [4.77, 3.497, 5.609], [8.242, 4.329, 13.368], [9.694, 0.565, 10.332], [5.34, 9.383, 13.97], [8.081, 8.376, 7.104], [1.217, 0.791, 8.441], [0.073, 2.122, 12.292], [1.856, 8.238, 7.622], [6.774, 8.565, 14.029], [0.483, 10.489, 9.619], [8.982, 2.022, 6.823], [10.392, 9.069, 9.074], [2.747, 2.05, 11.317], [5.441, 8.469, 10.138], [4.426, 1.959, 14.814], [2.26, 1.358, 7.338], [3.602, 4.779, 7.607], [3.718, 9.927, 8.832], [7.723, 6.75, 11.85], [2.317, 4.683, 5.416], [8.498, 2.709, 10.531], [4.056, 1.596, 16.435], [7.567, 8.204, 8.663], [1.594, 2.268, 6.19], [10.159, 4.002, 5.578], [4.715, 6.122, 5.686], [6.066, 3.047, 6.492], [4.565, 3.354, 12.658], [7.223, 0.618, 11.422], [0.318, 7.854, 8.097], [0.245, 6.421, 8.871], [2.88, 8.012, 10.698], [8.157, 9.908, 6.563], [2.326, 0.252, 13.329], [4.162, 3.597, 8.55], [9.593, 4.389, 12.425], [4.504, 3.554, 14.275], [7.372, 3.883, 5.968], [3.384, 2.216, 8.151], [7.768, 0.681, 8.704], [3.17, 9.232, 7.455], [5.41, 7.195, 6.696], [3.985, 3.964, 10.113], [6.941, 6.392, 10.474], [2.654, 0.527, 11.762], [5.585, 6.609, 8.211], [2.811, 0.039, 6.562], [1.532, 10.276, 10.832], [9.612, 7.793, 6.977], [8.996, 4.578, 7.852], [4.389, 8.449, 6.764], [5.712, 3.369, 8.064], [7.148, 8.104, 12.529], [4.156, 0.178, 24.156], [9.437, 5.372, 19.918], [5.629, 0.179, 22.771], [2.658, 0.189, 20.323], [2.864, 8.935, 24.528], [8.149, 7.177, 22.576], [7.223, 0.323, 18.815], [6.932, 9.038, 20.936], [0.752, 2.092, 17.387], [8.152, 3.678, 22.577], [9.68, 0.615, 17.258], [4.157, 3.678, 24.158], [6.741, 5.431, 23.062], [4.59, 0.291, 19.702], [0.031, 5.203, 18.053], [5.624, 7.179, 22.768], [0.058, 1.928, 24.579], [0.057, 8.929, 24.581], [5.744, 2.002, 19.311], [9.401, 9.034, 19.875], [8.376, 3.64, 20.47], [6.94, 1.899, 20.976], [8.803, 8.674, 16.863], [2.903, 0.179, 22.57], [5.304, 8.927, 24.584], [1.725, 8.976, 20.834], [9.409, 3.678, 24.159], [1.548, 0.415, 18.622], [1.49, 5.433, 23.056], [6.012, 5.576, 17.189], [9.68, 3.414, 17.429], [1.223, 3.607, 18.817], [1.494, 1.93, 23.055], [0.373, 7.181, 22.766], [3.294, 5.49, 19.154], [6.744, 1.928, 23.064], [7.225, 3.382, 18.853], [9.443, 1.929, 20.323], [5.758, 9.065, 19.228], [8.242, 6.991, 20.478], [5.629, 3.679, 22.771], [7.132, 5.409, 20.996], [1.493, 8.931, 23.054], [0.378, 0.18, 22.765], [0.055, 5.43, 24.581], [5.302, 5.43, 24.584], [1.018, 7.061, 18.735], [2.537, 3.781, 20.34], [9.406, 7.179, 24.158], [8.155, 0.172, 22.578], [1.616, 5.45, 21.026], [1.881, 1.906, 20.94], [7.007, 7.397, 19.014], [8.452, 0.223, 20.495], [2.901, 3.681, 22.574], [9.411, 0.176, 24.157], [8.115, 5.431, 24.532], [8.118, 1.931, 24.533], [7.776, 10.441, 16.775], [2.861, 5.434, 24.527], [0.665, 2.224, 15.343], [2.831, 2.487, 16.982], [6.742, 8.929, 23.061], [2.897, 7.188, 22.572], [0.376, 3.681, 22.766], [2.865, 1.931, 24.527], [4.154, 7.18, 24.156], [5.305, 1.928, 24.584], [2.478, 7.103, 20.199], [8.802, 5.908, 17.24], [8.115, 8.928, 24.534], [7.257, 7.189, 16.969], [5.776, 4.14, 15.017], [6.777, 7.348, 15.046], [4.308, 3.112, 19.889], [6.217, 9.082, 17.216], [3.503, 7.303, 16.284], [7.497, 3.783, 16.563], [0.97, 4.568, 14.26], [6.43, 1.069, 13.451], [5.385, 2.055, 17.281], [1.333, 6.676, 13.693], [7.771, 9.826, 14.491], [7.335, 5.537, 12.852], [0.076, 0.461, 14.001], [3.214, 4.352, 14.797], [3.18, 8.979, 14.989], [8.913, 4.515, 14.823], [0.869, 7.491, 11.727], [1.284, 5.224, 16.466], [3.749, 5.277, 16.994], [0.085, 9.166, 12.901], [7.552, 2.888, 13.21], [0.274, 9.098, 17.9], [4.048, 8.162, 19.557], [3.795, 0.016, 16.407]]}, "structure_after_r2SCAN": {"cell_angstrom": [10.5, 10.5, 30.0], "elements": "O Si Si Si O O O Si O O O Si Si O Si O Si Si Si O Si O O Si O O O Si Si O O O O O Si O O Si O O Si O O O O Si O O Si O O O O Si O Si O O O Si Si O O Si O O O O O O O O Hf O O Hf O O O O Hf O O Hf Hf O Hf O O O Hf O Hf O O O O O Hf O Hf O O O Hf O O Hf O O Hf Hf O O Hf O O O O Hf Hf O O O O Hf O Hf O O Hf O O O Hf O O O Hf O Hf O O Hf O O O O O Th Th Th O O O O Th O Th O Th O Th O O Th O O", "tags": "111000111110010001101110010110011100010110000011001010110000011100100001212122111212211222111112212121112212111121222211221111222212112222221121111111111111111111111111", "positions_angstrom": [[2.187, 4.453, 12.182], [3.299, 3.556, 11.497], [6.348, 7.426, 9.378], [1.159, 3.825, 6.204], [6.919, 7.622, 6.22], [6.469, 1.469, 6.442], [0.134, 4.1, 10.099], [9.873, 3.274, 11.286], [1.134, 9.826, 15.721], [9.237, 7.081, 11.402], [4.02, 10.269, 11.422], [8.874, 3.632, 6.53], [10.361, 4.846, 8.705], [7.245, 1.801, 15.605], [3.841, 4.795, 6.008], [1.033, 4.197, 7.791], [7.846, 0.888, 7.119], [8.17, 1.2, 10.209], [3.967, 9.109, 10.256], [4.77, 3.497, 5.609], [8.347, 4.486, 13.308], [9.666, 0.578, 10.331], [5.414, 9.752, 13.934], [8.081, 8.376, 7.104], [1.217, 0.791, 8.441], [0.078, 2.196, 12.266], [1.856, 8.238, 7.622], [6.842, 8.907, 13.907], [0.452, 10.51, 9.609], [8.982, 2.022, 6.823], [10.392, 9.069, 9.074], [2.779, 2.043, 11.272], [5.439, 8.511, 10.116], [4.201, 2.283, 14.769], [2.26, 1.358, 7.338], [3.602, 4.779, 7.607], [3.718, 9.927, 8.832], [7.71, 6.909, 11.817], [2.317, 4.683, 5.416], [8.546, 2.782, 10.441], [3.914, 2.039, 16.396], [7.567, 8.204, 8.663], [1.594, 2.268, 6.19], [10.159, 4.002, 5.578], [4.715, 6.122, 5.686], [6.066, 3.047, 6.492], [4.578, 3.445, 12.567], [7.162, 0.793, 11.394], [0.318, 7.854, 8.097], [0.245, 6.421, 8.871], [2.863, 8.012, 10.652], [8.157, 9.908, 6.563], [2.288, 0.31, 13.322], [4.162, 3.597, 8.55], [9.68, 4.551, 12.335], [4.529, 3.819, 14.166], [7.372, 3.883, 5.968], [3.384, 2.216, 8.151], [7.768, 0.681, 8.704], [3.17, 9.232, 7.455], [5.41, 7.195, 6.696], [3.966, 4.004, 10.09], [6.876, 6.434, 10.509], [2.628, 0.535, 11.754], [5.585, 6.609, 8.211], [2.811, 0.039, 6.562], [1.494, 10.28, 10.836], [9.612, 7.793, 6.977], [8.996, 4.578, 7.852], [4.389, 8.449, 6.764], [5.712, 3.369, 8.064], [7.151, 8.302, 12.447], [3.972, 0.571, 24.041], [9.255, 5.777, 19.8], [5.444, 0.572, 22.656], [2.526, 0.554, 20.217], [2.679, 9.329, 24.413], [7.964, 7.57, 22.462], [7.048, 0.695, 18.675], [6.715, 9.422, 20.811], [0.628, 2.434, 17.326], [7.967, 4.071, 22.463], [9.578, 0.899, 17.126], [3.972, 4.072, 24.044], [6.556, 5.824, 22.947], [4.452, 0.722, 19.583], [-0.105, 5.552, 17.949], [5.439, 7.573, 22.654], [-0.127, 2.321, 24.464], [-0.128, 9.323, 24.466], [5.588, 2.418, 19.202], [9.179, 9.38, 19.786], [8.223, 4.04, 20.357], [6.763, 2.284, 20.868], [8.695, 8.928, 16.857], [2.718, 0.572, 22.455], [5.12, 9.32, 24.469], [1.515, 9.377, 20.733], [9.224, 4.071, 24.044], [1.414, 0.795, 18.53], [1.305, 5.826, 22.942], [5.862, 5.811, 16.874], [9.564, 3.724, 17.432], [1.143, 4.027, 18.734], [1.309, 2.324, 22.94], [0.188, 7.575, 22.651], [3.265, 5.932, 19.232], [6.559, 2.322, 22.949], [7.084, 3.782, 18.762], [9.26, 2.293, 20.213], [5.565, 9.46, 19.085], [8.038, 7.392, 20.354], [5.444, 4.073, 22.657], [6.957, 5.792, 20.893], [1.308, 9.324, 22.939], [0.193, 0.573, 22.65], [-0.13, 5.823, 24.466], [5.117, 5.823, 24.47], [0.905, 7.381, 18.623], [2.4, 4.179, 20.283], [9.222, 7.572, 24.043], [7.97, 0.566, 22.463], [1.406, 5.839, 20.925], [1.747, 2.283, 20.835], [6.745, 7.712, 18.91], [8.257, 0.602, 20.382], [2.716, 4.074, 22.459], [9.226, 0.57, 24.043], [7.93, 5.824, 24.417], [7.933, 2.324, 24.418], [7.67, 10.697, 16.698], [2.676, 5.828, 24.413], [0.59, 2.463, 15.296], [2.671, 2.923, 16.911], [6.557, 9.322, 22.947], [2.712, 7.581, 22.457], [0.191, 4.074, 22.651], [2.68, 2.325, 24.412], [3.969, 7.574, 24.042], [5.12, 2.322, 24.469], [2.313, 7.493, 20.138], [8.642, 6.183, 17.132], [7.93, 9.321, 24.42], [7.099, 7.453, 16.879], [6.031, 4.062, 14.607], [6.821, 7.709, 14.947], [4.163, 3.527, 19.775], [6.07, 9.384, 17.083], [3.425, 7.629, 16.338], [7.424, 4.048, 16.464], [1.005, 4.686, 14.189], [6.384, 1.454, 13.388], [5.199, 2.678, 17.186], [1.242, 6.751, 13.588], [7.866, 10.156, 14.352], [7.417, 5.705, 12.864], [-0.051, 0.59, 14.006], [3.418, 4.813, 14.739], [3.274, 9.355, 15.09], [8.99, 4.671, 14.773], [0.799, 7.71, 11.697], [1.207, 5.48, 16.397], [3.551, 5.568, 17.034], [-0.04, 9.319, 12.906], [7.864, 2.968, 13.074], [0.164, 9.434, 17.821], [3.802, 8.696, 19.48], [3.756, 0.452, 16.526]]}, "run_times": ["melt and quench of 2 cells with the learned potential PET-MAD, 64 runs (168 atoms): 2,776 to 5,001 s each on 4 vCPUs (AMD EPYC, Intel Xeon).", "r²SCAN relaxation, 127 runs (168 atoms): 162 to 802 s each on 16 vCPUs (AMD EPYC, Intel Xeon).", "HSE06 single point, 4 runs (168 atoms): 509 to 933 s each on 16 vCPUs (AMD EPYC, Intel Xeon)."]}